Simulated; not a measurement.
{"what": "Modifying a surface, as before an etch: added N, on bare Ru(10-10)", "coverage": "12 N atoms in the cell, which is 13.1 per nm², or 3/2 for each (1×1) cell of the unreconstructed face", "series": "The coverage changes, through 1, 2, 4, 6, 8, 12 and 16 in the cell.", "method": "Plane-wave PAW DFT in our DFT code, with a smooth cutoff centred on 570 eV, a shifted 3×4 mesh, a dipole correction, and Gaussian smearing of 0.2 eV, extrapolated to zero. Slabs and gases were relaxed in r²SCAN+rVV10. RPBE and rev-vdW-DF2 are single points on the r²SCAN+rVV10 structures and lattice, and of those only rev-vdW-DF2 has dispersion. The cell keeps the untreated lattice, so a modified layer can be strained. Energies have no zero-point, thermal or spin–orbit terms, and none is a barrier. Each slab's energy had a search for lower electronic states, spin-polarised ones included. Each gas is the lowest of a few shapes, in each functional's own lowest spin, which needn't be the measured ground state.", "starting_surface": "Ru₆₄, over 91.7 Å². The slab was cut from the bulk crystal, with 8 atomic layers. The lowest 2 are held at the bulk's places.", "search": "Basin hopping with short anneals, on the learned potentials PET-MAD-XS and PET-MAD-S (1.6), which have no spin, tried 13,807 structures, with the added atoms on the surface, in its bonds and beneath it. From the lowest, 200 more were tried on another learned potential. The lowest structures with other added elements were also tried here, first on a learned potential. The surface's own atoms could move, but none was added or lost. A structure didn't count if a molecule had come off, if two like added atoms had bonded, if one lay among the held atoms, or if it stood over 6 Å above the starting top. DFT calculated 20 of them and relaxed 7, with PET-MAD-S choosing the optimiser's steps. The lowest in this cell needn't be the real surface's form, nor one that it can reach.", "known_errors": "This kind's check against measurements passed for structures, and missed for energies and levels. In r²SCAN+rVV10, 25 bond lengths of adatoms on metals, Si and Ge were off by a mean 1.3% (0.03 Å), and the commonest site was right in all 30 layers, though for I on Ni(100) the lowest structure was a rebuilt one, and not the measured overlayer. It overbound H, O, Cl and I on metals by a mean 12% of the bond to the free atom (0.41 eV in 14 cases, against a mark of 8%), and by 28% in the four with a halogen. On those 14, rev-vdW-DF2 erred by 12% and RPBE by 5%. They take the lowest calculated coverage, which can be below the measured one. In r²SCAN+rVV10, eight changes of a work function, ionisation energy or electron affinity were off by a mean 38% (0.51 eV, against a mark of 25%), and 11 of 12 measured signs were right. The largest error was 87% (2.6 eV), for O on diamond, where the search found a rebuilt layer that the real surface needn't have. Against nine measured enthalpies of reactions among main-group gases, the bare electronic energies were off by a mean 2% (0.16 eV) in r²SCAN+rVV10, 8% in RPBE, 5% in rev-vdW-DF2 and 2% in HSE06. Against four of tungsten's fluorides, which also lack spin–orbit coupling, r²SCAN+rVV10 overbound by a mean 7% (0.9 eV). Removal energies haven't been checked against measurements, and aren't etch rates. They can jump by several eV between coverages, with how well the hole heals. Of about 1,600 whose remaining atoms another calculation also reached, a fifth were over 10% lower with the rest in its lowest known form. RPBE's removal energies can be far below the others'. In one test each on Si, TiN and HfO₂, relaxing the slabs in RPBE at its own volume raised them by 1, 5 and 19% (up to 0.65 eV), which closed under a fifth of that difference. A second search, twice as hard and from another seed, ended over 0.05 eV a cell above or below the first in 3 of 78 plain overlayers, and in 33 of 76 rebuilt layers. Those 33 differed by a median 3% of the mean reaction energy (0.04 eV), and four by over 10%. On the same structures and one k-point, VASP differed from our DFT code by a mean 0.7% in both 173 reaction energies (0.01 eV) and 100 removal energies (0.03 eV). Lower structures can still have been missed. A rebuilt layer's shift of levels depends on the structure that its search ended in, which all the methods share. In 76 such layers a second search moved it by a mean 22% (0.24 eV) in r²SCAN+rVV10, and by up to 2 eV, with a change of sign. It moved 78 plain overlayers' shifts by a mean 4%, and seven of those by 0.05 to 0.5 eV.", "doubts": ["Some of these results are doubtful; see the notes after them."], "lowest_structure_in_r²SCAN+rVV10": "Back bonds broken in the cell: 32. Added atoms that lie beneath a neighbour: 4. Atoms other than H, N, O, S and halogens that lie over 1.2 Å from the starting places that they best match: 4 Ru (up to 2.6 Å; 2 lifted by over 1.5 Å, and at most 1.6). New bonds among the surface's own atoms: 10 Ru–Ru.", "reaction_energies_eV (negative is downhill)": [{"reaction": "1/2 N₂(g) → N(surface)", "mean_from_the_starting_surface": {"r²SCAN+rVV10": -0.35, "RPBE": 0.14, "rev-vdW-DF2": -0.32}, "methods_on_its_sign": "they disagree, though the two with dispersion agree", "mean_from_8_to_12_in_the_cell": {"r²SCAN+rVV10": 0.32, "RPBE": 0.73, "rev-vdW-DF2": 0.28}}, {"reaction": "N(g) → N(surface)", "mean_from_the_starting_surface": {"r²SCAN+rVV10": -5.15, "RPBE": -4.92, "rev-vdW-DF2": -5.48}, "methods_on_its_sign": "they agree"}, {"reaction": "NH₃(g) → N(surface) + 3/2 H₂(g)", "mean_from_the_starting_surface": {"r²SCAN+rVV10": 0.64, "RPBE": 0.94, "rev-vdW-DF2": 0.52}, "methods_on_its_sign": "they agree"}], "taking_off_an_atom": {"about": "The energy to take one atom of the surface into the gas, alone or with ligands from within 5 Å. PET-MAD-S ranked up to 12 unlike atoms that have enough within that reach, mostly with only their own and the nearest others, and DFT relaxed what the easiest of those left behind. That had no further search, so each value is an upper bound on its reaction's energy in this cell. A lone atom was taken from a modified site. Bonds and moves are net changes, since a like atom can drop into the hole. Only these products were tried.", "from_this_surface": [{"leaves_as": "Ru(g)", "its_unpaired_electrons_in_r²SCAN+rVV10": 4, "energy_eV": {"r²SCAN+rVV10": 7.06, "RPBE": 6.18, "rev-vdW-DF2": 7.6}, "methods_on_the_sign": "they agree", "bonds_cut": {"Ru–Ru": 11, "Ru–N": 1}, "atoms_tried": 5, "largest_move_of_the_rest_Å": 0.25, "doubts": ["Some of these results are doubtful; see the notes after them."], "notes_on_the_results": {"doubts": ["It's magnetic in r²SCAN+rVV10 (6.4 μB over all atoms) but hardly or not at all in RPBE, so that may be r²SCAN's known excess of magnetism."]}}], "from_the_starting_surface": [{"leaves_as": "Ru(g)", "its_unpaired_electrons_in_r²SCAN+rVV10": 4, "energy_eV": {"r²SCAN+rVV10": 7.91, "RPBE": 6.92, "rev-vdW-DF2": 8.22}, "methods_on_the_sign": "they agree", "bonds_cut": {"Ru–Ru": 8}, "atoms_tried": 3, "largest_move_of_the_rest_Å": 0.07, "doubts": ["Some of these results are doubtful; see the notes after them."], "notes_on_the_results": {"doubts": ["It's magnetic in r²SCAN+rVV10 (13.0 μB over all atoms) but hardly or not at all in RPBE, so that may be r²SCAN's known excess of magnetism.", "In r²SCAN+rVV10 the program warned of: unconfirmed state.", "In RPBE the program warned of: unconfirmed state.", "In rev-vdW-DF2 the program warned of: unconfirmed state."]}}]}, "the_modified_layer": {"about": "All in r²SCAN+rVV10, as means over each group. For the surface's own atoms, two numbers are the values before and after the modification. Bonds are judged by distance. A back bond joins two of the starting surface's atoms, other than H and terminal groups, and counts as broken once it's 25% longer or another atom has gone into it. ICOHP (more negative for a stronger covalent bond, and not a bond energy) and the bond order ICOBI come from our DFT code's own, still provisional projection, and compare only between bonds of the same elements. Bader's charges are left out where their basins are in doubt. Löwdin's depend on the projection, and show only trends.", "added_atoms": [{"atoms": "6 N, bonded to 3 Ru", "height_over_those_Å": 0.71, "Bader_charge_e": -0.91, "Löwdin_charge_e": -0.6, "N–Ru": {"length_Å": 1.918, "range_Å": [1.86, 2.02], "ICOHP_eV": -5.24, "ICOBI": 0.79}}, {"atoms": "4 N, bonded to 4 Ru, with at least one of those over 0.6 Å above it", "height_over_those_Å": -0.01, "Bader_charge_e": -0.99, "Löwdin_charge_e": -0.63, "N–Ru": {"length_Å": 1.96, "range_Å": [1.93, 2.0], "ICOHP_eV": -4.42, "ICOBI": 0.61}}, {"atoms": "2 N, bonded to 4 Ru", "height_over_those_Å": 0.69, "Bader_charge_e": -0.98, "Löwdin_charge_e": -0.62, "N–Ru": {"length_Å": 1.971, "range_Å": [1.93, 2.08], "ICOHP_eV": -4.33, "ICOBI": 0.62}}], "lowest_and_highest_added_atom_over_the_starting_top_Å": [-0.48, 1.65], "mean_distance_to_the_nearest_like_added_atom_Å": {"N": 2.82}, "the_surface's_atoms": [{"atoms": "6 Ru, bonded to 1 N of the added atoms", "rise_Å": -0.02, "Bader_charge_e": [0.03, 0.19], "change_of_Löwdin_charge_e": 0.12, "back_bonds_an_atom": {"before": 11.3, "kept": 10.0, "broken": 1.3, "new": {"Ru": 0.3}}, "kept_back_bonds": {"to": "Ru", "length_Å": [2.655, 2.673], "ICOHP_eV": [-1.48, -1.41], "ICOBI": [0.302, 0.292]}}, {"atoms": "10 Ru, bonded to 3 N of the added atoms", "rise_Å": 0.51, "Bader_charge_e": [-0.04, 0.77], "change_of_Löwdin_charge_e": 0.49, "size_of_the_Hirshfeld_moment_μB": [0.45, 0.01], "back_bonds_an_atom": {"before": 8.8, "kept": 5.4, "broken": 3.4, "new": {"Ru": 1.2}}, "kept_back_bonds": {"to": "Ru", "length_Å": [2.631, 2.814], "ICOHP_eV": [-1.63, -0.9], "ICOBI": [0.366, 0.225]}}, {"atoms": "2 lifted Ru, bonded to 3 N of the added atoms", "rise_Å": 1.57, "Bader_charge_e": [-0.04, 0.95], "change_of_Löwdin_charge_e": 0.64, "size_of_the_Hirshfeld_moment_μB": [0.75, 0], "back_bonds_an_atom": {"before": 8.0, "kept": 3.0, "broken": 5.0, "new": {"Ru": 1.0}}, "kept_back_bonds": {"to": "Ru", "length_Å": [2.608, 2.698], "ICOHP_eV": [-1.76, -1.0], "ICOBI": [0.4, 0.264]}}], "broken_back_bonds_in_the_cell": 32, "the_cell's_net_and_summed_absolute_moments_μB": {"before": [-0.0, 13.8], "after": [-0.16, 6.4], "note": "5.9 of that last sum lies on the held atoms at the slab's back, and not in the modified layer."}}, "levels_eV": {"work_function_before_and_after": {"r²SCAN+rVV10": [4.86, 4.96], "RPBE": [4.57, 4.7], "rev-vdW-DF2": [5.01, 5.14]}, "its_change": {"r²SCAN+rVV10": 0.1, "RPBE": 0.13, "rev-vdW-DF2": 0.12}}, "other_structures": {"others_that_r²SCAN+rVV10_relaxed_to_within_0.01_to_0.2_eV_a_cell": 0, "some_with_other_sites_or_bonds (which needn't be the next lowest)": [{"r²SCAN+rVV10_energy_above_this_one_eV_a_cell": 3.71, "added_atoms": "4 N bonded to 2 Ru; 4 N bonded to 3 Ru; 4 N bonded to 4 Ru. Broken bonds of the surface's own: 0."}]}, "structure": {"about": "Relaxed in r²SCAN+rVV10, in Cartesian Å, and without its 32 deepest atoms.", "cell": [[10.788, 0.0, 0.0], [0.0, 8.504, 0.0], [0.0, 0.0, 27.0]], "added": ["N 9.02 2.62 11.29", "N 3.62 2.62 11.29", "N 9.02 8.01 11.29", "N 3.62 8.01 11.29", "N 0.67 1.06 10.90", "N 6.07 1.06 10.90", "N 8.44 5.31 9.98", "N 3.04 5.31 9.98", "N 6.20 3.96 9.16", "N 0.81 3.96 9.16", "N 6.20 6.66 9.16", "N 0.81 6.66 9.16"], "others": ["Ru 2.60 1.06 11.21", "Ru 8.00 1.06 11.21", "Ru 10.69 2.74 10.36", "Ru 5.30 2.74 10.36", "Ru 5.30 7.88 10.36", "Ru 10.69 7.88 10.36", "Ru 8.06 3.51 9.76", "Ru 2.66 3.51 9.76", "Ru 8.06 7.12 9.75", "Ru 2.66 7.12 9.75", "Ru 10.20 5.31 9.15", "Ru 4.81 5.31 9.15", "Ru 3.92 1.06 8.93", "Ru 9.31 1.06 8.93", "Ru 1.32 1.06 8.92", "Ru 6.71 1.06 8.92", "Ru 6.70 3.21 7.41", "Ru 1.31 3.21 7.41", "Ru 1.31 7.42 7.41", "Ru 6.70 7.42 7.41", "Ru 9.42 7.43 7.38", "Ru 4.03 3.20 7.38", "Ru 4.03 7.43 7.38", "Ru 9.42 3.20 7.38", "Ru 2.69 1.06 6.65", "Ru 8.08 1.06 6.65", "Ru 5.39 1.06 6.64", "Ru 10.79 1.06 6.64", "Ru 2.67 5.31 6.57", "Ru 8.07 5.31 6.57", "Ru 10.77 5.31 6.56", "Ru 5.37 5.31 6.56"]}, "notes_on_the_results": {"doubts": ["It's magnetic in r²SCAN+rVV10 (6.4 μB over all atoms) but hardly or not at all in RPBE, so that may be r²SCAN's known excess of magnetism.", "Of the starting surface: It's magnetic in r²SCAN+rVV10 (13.8 μB over all atoms) but hardly or not at all in RPBE, so that may be r²SCAN's known excess of magnetism."]}, "run_times": ["r²SCAN+rVV10 relaxation of the starting surface in our DFT code, with other functionals' single points (64 atoms): 5,924 s on 16 vCPUs (AMD EPYC).", "r²SCAN+rVV10 relaxations of a gas in our DFT code, with other functionals' single points, 5 runs (1 to 4 atoms): 29 to 407 s each on 8 vCPUs (AMD EPYC, Intel Xeon).", "relaxations with the treatment undone, on the learned potential PET-MAD-S (1.6): 16 s on 32 vCPUs (AMD EPYC).", "r²SCAN+rVV10 relaxations of the surfaces that products leave behind, in our DFT code, with other functionals' single points, 2 runs (63 to 75 atoms): 2,002 to 4,147 s each on 32 vCPUs (AMD EPYC).", "basin hopping on the learned potentials PET-MAD-XS and PET-MAD-S (1.6), 2 runs (76 atoms): 1,569 to 1,673 s each on 16 vCPUs (AMD EPYC, Intel Xeon).", "random changes to structures, with no calculation: 8 s on 4 vCPUs (Intel Xeon).", "relaxations with a learned potential, and not DFT, 2 runs (76 atoms): 2 to 23 s each on one shared H100.", "r²SCAN+rVV10 relaxations of a coverage's candidates in our DFT code, with other functionals' single points (76 atoms): 9,842 s on 32 vCPUs (AMD EPYC)."]}